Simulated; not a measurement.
{"step": "N2* → 2 N*", "face": "Rh(211)", "about": "Part of a network of reactions for the thermal atomic layer deposition of Rh on itself. The slab was cut from the crystal at rev-vdW-DF2's lattice (a = 3.811 Å), and is 8.4 Å thick, with its lowest 50% of atoms held. It has (111) terraces three atoms wide, between (100) steps. In rev-vdW-DF2's tests of this slab with Cl, CO and an adatom, a finer k-mesh than the energies' moved an energy of adsorption by up to 0.02 eV (1.3%), a wider cell (where the site was the same) by 0.006 eV (0.4%), and more held layers by 0.03 eV (1.7%), where the percentages are of those energies' mean size. The clean slab has no moment in rev-vdW-DF2, but r²SCAN+rVV10 has a magnetic state that is 2 meV an atom lower, which isn't used.", "method": "Plane-wave PAW DFT in our DFT code. rev-vdW-DF2 made the structures and vibrations, from starts that learned potentials proposed, and r²SCAN+rVV10, optB88-vdW and RPBE are single points on those structures. optB88-vdW is close kin to rev-vdW-DF2, so their agreement shows little, and RPBE has no dispersion, so it binds large fragments too weakly. A star marks what is adsorbed. Each fragment is alone in its cell on a clean face, where a film that grows is crowded and rough. Energies are electronic, with no zero-point energy unless they say so. The slab is Rh72, with its lowest 36 atoms held, in a cell of 1.07 nm² by 22.5 Å, with a dipole correction. Its k-mesh is 2×2 shifted for structures and 3×3 for energies, which are extrapolated from a Gaussian smearing of 0.2 eV. Each energy had a search for lower electronic states. rev-vdW-DF2's also tested for a magnet, and the other methods have spin only where it found one. Wavenumbers are with the slab held still, so by the reduced mass the stretch of a bond to one of its atoms is too low, by up to about half where that atom is much the lighter. Reactants and products are each at their lowest found, and apart, from runs that aren't among those timed here. Free molecules and solids were relaxed in rev-vdW-DF2 too, in cells and meshes of their own, and each method has one cutoff for them and the slab. Atoms count as bonded within 1.22 times the sum of their covalent radii plus 0.1 Å, and hollows of different stacking aren't told apart.", "search": "The learned potential PET-MAD began 18 scans and 40 guesses with the bonds half made, and refined the lowest, which it also tried at 24 other places. Another learned potential climbed from 32 copies of the lowest tops. DFT tried 1 of the lowest paths, and a lower one may exist. Moves between sites and conformers are taken to be faster than the step. One calculator jumped between all these structures, which is the likely cause of any warning on its trajectory's energy.", "known_errors": ["Against 15 barriers of small molecules on Ru, Rh, Ir and NiAl, derived from measurements (three are those of functionals that match molecular beams, one of them RPBE), the mean absolute error was 0.41 eV (46% of the mean size) in rev-vdW-DF2, 0.50 (55%) in r²SCAN+rVV10, 0.35 (39%) in optB88-vdW and 0.16 (18%) in RPBE. On average rev-vdW-DF2 put the 7 from the gas 0.56 eV (77%) too low, the 5 splittings on the surface 0.29 eV (31%) too low and the 3 recombinations 0.28 eV (22%) too high. In rev-vdW-DF2, 29 differences between them of over 0.2 eV (0.87 on average) were 58% off, and 86% had the right sign. So rev-vdW-DF2 missed our pass mark (0.2 eV and 25%, with differences under 50% off and 85% right in sign). RPBE met it. Trends between faces are barely tested. No measured case had a halogen, a precursor or a large ligand, or was on Mo or a silicide.", "A random 162 steps were searched again on PET-MAD alone, about three times as hard and from another seed. In rev-vdW-DF2 its top was over 0.1 eV lower (about 14% of a typical barrier) in 24, and that much higher in 11. Only 10 of the lower ones were converged saddles that lead to the products, and those were at most 0.5 eV lower.", "As a test of the program alone, VASP made r²SCAN+rVV10 single points on the same structures for 1099 steps of smaller fragments without spin. Its barriers differed from our DFT code's by a mean 0.004 eV (0.6% of their mean size), and by at most 0.03."], "outcome": "The top is a saddle that was converged on DFT's forces, with a negative curvature along its mode. DFT relaxations from its two sides gave the structures before and after it. Those could stop at 0.05 eV/Å, so either may be a shelf and no true minimum.", "top_above_the_reactants_eV": {"rev-vdW-DF2": 1.17, "r²SCAN+rVV10": 1.13, "optB88-vdW": 1.29, "RPBE": 1.7, "range": "0.57 eV, 43% of their mean size (0.16 eV without RPBE)"}, "top_above_the_free_molecule_eV": {"rev-vdW-DF2": 0.34, "r²SCAN+rVV10": 0.19, "optB88-vdW": 0.47, "RPBE": 1.23, "range": "1.04 eV, 187% of their mean size (0.28 eV without RPBE)", "signs": "agree"}, "reaction_energy_eV": {"rev-vdW-DF2": -0.47, "r²SCAN+rVV10": -0.65, "optB88-vdW": -0.34, "RPBE": 0.02, "range": "0.67 eV, 181% of their mean size (0.31 eV without RPBE)", "signs": "too near zero to tell"}, "rates": {"about": "By transition-state theory, at kT/h over the highest in free energy of the top and the two sides, with no tunnelling, diffusion or count of equivalent paths. Where two fragments meet, a constant is per site, and is to be multiplied by both coverages. The adsorbate's atoms vibrate harmonically on a rigid slab, with imaginary modes and those under 50 cm⁻¹ raised to that, which understates the entropy of what is loosely bound.", "°C": [200, 300, 400], "forward": {"rev-vdW-DF2_zero_point_change_to_the_top_eV": -0.05, "rev-vdW-DF2_prefactor_over_the_top_at_300_°C_per_s": "1.7e+11", "log10_rate_constant_per_s": {"rev-vdW-DF2": [-0.6, 1.4, 2.9], "r²SCAN+rVV10": [-0.2, 1.8, 3.1], "optB88-vdW": [-2.0, 0.3, 1.9], "RPBE": [-6.3, -3.3, -1.1], "range": [6.1, 5.1, 4.2], "range_without_RPBE": [1.8, 1.5, 1.2]}}, "backward": {"rev-vdW-DF2_zero_point_change_to_the_top_eV": -0.04, "rev-vdW-DF2_prefactor_over_the_top_at_300_°C_per_s": "9.9e+12", "log10_rate_constant_per_s": {"rev-vdW-DF2": [-4.1, -1.1, 1.1], "r²SCAN+rVV10": [-5.6, -2.3, 0.0], "optB88-vdW": [-4.0, -1.0, 1.1], "RPBE": [-4.6, -1.5, 0.7], "range": [1.6, 1.3, 1.1], "range_without_RPBE": [1.6, 1.3, 1.1]}}, "from_the_gas": {"about": "Of an ideal gas that is trapped at every collision, and then either leaves or takes this step, on 15 sites a nm².", "collisions_per_site_and_s_at_10_Pa": [15000.0, 14000.0, 13000.0], "log10_chance_per_collision": {"rev-vdW-DF2": [-7.4, -6.7, -6.2], "r²SCAN+rVV10": [-5.8, -5.4, -5.1], "optB88-vdW": [-8.8, -7.9, -7.2], "RPBE": [-16.9, -14.5, -12.9], "range": [11.1, 9.1, 7.8], "range_without_RPBE": [3.0, 2.5, 2.1]}}}, "in_rev-vdW-DF2": {"apart": {"N2*": "N to 1 Rh", "N*": "N to 3 Rh"}, "along_the_path": {"before": {"eV_against_the_top_on_the_structures_mesh": -0.85, "parting_N1–N2_Å": 1.27, "bonded": "N to 2 Rh; N to 3 Rh"}, "top": {"eV_against_the_top_on_the_structures_mesh": 0.0, "parting_N1–N2_Å": 1.84, "bonded": "N to 2 Rh; N to 3 Rh"}, "after": {"eV_against_the_top_on_the_structures_mesh": -0.59, "parting_N1–N2_Å": 2.94, "bonded": "N to 2 Rh; N to 3 Rh"}}, "at_the_top": {"bonds_to_the_slab_Å": {"N1–Rh(s)": [1.87, 1.87], "N2–Rh(s)": [1.95, 1.95, 1.97]}, "bader_charge_e": -1.07, "bader_charges_e": {"N1": -0.49, "N2": -0.58}, "work_function_eV": {"clean": 5.15, "with_it": 5.32}, "d_band_centre_of_the_bonded_atoms_when_clean_eV": -1.76, "largest_move_of_a_slab_atom_Å": 0.15, "wavenumbers_cm-1": "445i 388 446 490 493 538", "structure_Å": "N1 0.00 0.00 0.94; N2 1.00 1.23 0.00; Rh(s) -1.68 0.15 0.12; Rh(s) 0.48 -1.61 0.12; Rh(s) 1.87 0.10 -1.34; Rh(s) -0.28 1.85 -1.34; Rh(s) 2.20 2.69 -0.58"}}, "notes": ["No barrier was sought between the gas and its adsorbed state."], "run_times": ["a search for a fragment's poses with the learned potential PET-MAD (74 atoms): 114 s on 16 vCPUs (AMD EPYC).", "a search for a step's saddles with the learned potential PET-MAD (74 atoms): 372 s on 16 vCPUs (AMD EPYC).", "rev-vdW-DF2 search for a saddle and its ends in our DFT code, with the learned potential PET-MAD choosing the steps (74 atoms): 249 s on 16 vCPUs (AMD EPYC).", "rev-vdW-DF2 relaxation of a slab in our DFT code (72 atoms): 34 s on 16 vCPUs (AMD EPYC).", "rev-vdW-DF2 single point on a slab in our DFT code, with a search for lower electronic states, 3 runs (72 to 74 atoms): 15 to 312 s each on 16 vCPUs (AMD EPYC).", "r²SCAN+rVV10 single point on a slab in our DFT code, with a search for lower electronic states, 2 runs (72 to 74 atoms): 139 to 171 s each on 16 vCPUs (AMD EPYC).", "optB88-vdW single point on a slab in our DFT code, with a search for lower electronic states, 2 runs (72 to 74 atoms): 33 to 46 s each on 16 vCPUs (AMD EPYC).", "RPBE single point on a slab in our DFT code, with a search for lower electronic states, 2 runs (72 to 74 atoms): 33 to 38 s each on 16 vCPUs (AMD EPYC).", "searches for saddles and their ends with a learned potential, and not DFT (74 atoms): 23 s on one shared H100.", "rev-vdW-DF2 force constants of an adsorbate by finite differences in our DFT code (74 atoms): 170 s on 16 vCPUs (AMD EPYC)."]}